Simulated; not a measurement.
{"formula": "Ca2Mg(PO4)2·2H2O", "space_group": "P-1", "property": "point defect", "of": {"defect": "interstitial H"}, "method": {"name": "HSE06 supercell at one k-point, with the atoms held where r²SCAN left them after a search in PBEsol, and corrected for its size", "program": "VASP 6.6.1, with our DFT code for the band gap and the permittivities, and pydefect 0.10.1 for the correction", "known_error": "Hydrogen's levels were 0.09 eV from measured ones on average in eight semiconductors, though in wide gaps it came out deep where a shallow state is also seen."}, "notes": ["Only its likeliest places were calculated, so a lower one may have been missed. Only the nearest neighbours are listed, so longer bonds may be left out.", "The remaining notes are on the crystal's structure and ground state.", "The gap in r²SCAN is typically 20 to 30% too narrow, by our tests."], "caution": "Some of these results are doubtful; see the notes after them.", "values": {"host_band_gap_eV": 7.47, "stable_charges": [1, -1], "transition_levels": [{"charges": "+1/-1", "above_valence_band_eV": 4.55, "below_conduction_band_eV": 2.92}]}, "structure": {"cell": {"a": 5.438, "b": 5.718, "c": 6.779, "alpha": 107.44, "beta": 97.22, "gamma": 108.65}, "sites": [["Ca", "2i", 0.3479, 0.6987, 0.2391], ["Mg", "1a", 0, 0, 0], ["H", "2i", 0.0803, 0.1698, 0.6831], ["H", "2i", 0.1457, 0.1231, 0.3974], ["P", "2i", 0.3359, 0.6658, 0.7559], ["O", "2i", 0.0686, 0.9497, 0.2779], ["O", "2i", 0.1063, 0.666, 0.8719], ["O", "2i", 0.2799, 0.3769, 0.6144], ["O", "2i", 0.3655, 0.8425, 0.6244], ["O", "2i", 0.4038, 0.2543, 0.0713]], "relaxed_in": "r²SCAN", "starting_structure": "a measured one from the Crystallography Open Database"}, "ground_state": {"method": "r²SCAN", "program": "our DFT code", "energy_above_hull_meV_per_atom": 0, "magnetic_order": "none"}, "notes_on_the_results": {"notes": ["Charges from +1 to −1 were calculated, in a supercell of 95 atoms whose images lie 10.1 Å apart. There, at one mean-value k-point, away from Γ, VASP relaxed about 16 defect structures with PBEsol, and then, with r²SCAN, the best at each charge that the defect held. A relaxation stops, often at its first step in the second functional, once it is predicted to gain under 4 meV more in the first or 8 meV in the second, and that gain is counted. One that runs out of steps may have up to 50 meV left. The size correction (after Kumagai and Oba) uses a static permittivity of 7.0 to 9.0 by axis.", "VASP then ran HSE06 on three of the defect's structures and on the perfect cell, with the atoms held. Those are the states that were stable in r²SCAN or might become so, and the hybrid hasn't tested any other charge. The valence-band top is the perfect cell's highest level, moved by r²SCAN's step from its k-point to the true top, and the gap of 7.5 eV is HSE06's by our DFT code.", "As the Fermi level rises through the gap, the defect's charge goes from +1 to −1. (+1/−1) lies 4.55 eV above the valence-band top and 2.92 eV below the conduction-band bottom. It takes more than one electron at once (negative U), and there the charge 0 lies 1.24 eV higher.", "Counting from the valence-band top, the study from r²SCAN's energies, in the same gap, has (+1/−1) at 4.44 eV.", "At a charge of +1, it has 1 O at 0.99 Å. At a charge of −1, it has 1 H at 0.75 Å, and one H atom has moved 3.0 Å towards it.", "HSE06 often makes so wide a gap too narrow, by a few tenths of an eV or, in the widest, by over 2 eV, so levels may lie further from one edge or both than is given, and one just inside the true gap may be missed.", "At −1 the search also started from H₂, which this H may form by taking one of the host's protons. Where that left a charge with several likely forms, r²SCAN relaxed each, and chose among them. A lower form that none of the starts leads to isn't ruled out."]}, "run_times": {"this_property": ["Our DFT code, r²SCAN single point (19 atoms, 60 k-points): 15 s on 4 vCPUs (Intel Xeon).", "Our DFT code, HSE06 single point with band energies (19 atoms, 36 k-points, bands at 1 k-point): 45 s on 16 vCPUs (Intel Xeon).", "Our DFT code, r²SCAN single point with band energies (19 atoms, 120 k-points, bands at 4 k-points): 6 s on 16 vCPUs (Intel Xeon).", "Our DFT code, r²SCAN DFPT Γ-point phonons, permittivity and Born charges with their ground state (19 atoms, 60 k-points, further k-points of its own for the field's response): 32 s on 16 vCPUs (AMD EPYC).", "pydefect, finite-size charge corrections, 18 runs: 2 to 4 s each on 4 vCPUs, summing to 58 s.", "Its runs, timed or not, include those on the perfect crystal, and the semilocal search for the defect's structures."]}}